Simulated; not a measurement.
{"formula": "Zr6Fe7Al16", "space_group": "Fm-3m", "property": "plasma frequency and Fermi velocity", "method": {"name": "r²SCAN", "program": "The DFT code and BoltzTraP2 26.3.1", "known_error": "In our tests on 28 metals, its plasma frequencies missed the measured ones by 13% in the median and were mostly too high, most of all in the magnets Fe and FeSn, at 1.7 and 2.6 times the measured."}, "notes": ["BoltzTraP2 interpolated the bands from 726 irreducible k-points. The sums over the Fermi surface are at 300 K, without spin–orbit coupling, averaged over magnetic domains. The plasma frequency is Drude's, unscreened. All electrons are taken to have one mean free path λ, which isn't calculated. Correlations that make electrons heavier are left out.", "These are the figures of the magnetic order that is given, and can change much with that order.", "The remaining notes are on the crystal's structure and ground state.", "r²SCAN puts the magnetic metals Cr, Fe and Co too low in energy beside many of their compounds, so one that has been made can seem unstable, most of all where that element is among its competing phases.", "r²SCAN can give a metal moments that are too large, or that the real one lacks, and can choose the wrong order."], "caution": "The crystal's structure or ground state is in some doubt; see the notes after the results.", "values": {"plasma_frequency_eV": 2.04, "rms_fermi_velocity_1e5_m_per_s": 2.33, "resistivity_times_mean_free_path_1e-16_ohm_m2": 29.6, "spin_polarisation_of_current_percent": 16}, "structure": {"cell": {"a": 12.153}, "sites": [["Zr", "24e", 0.2982, 0, 0], ["Fe", "4a", 0, 0, 0], ["Fe", "24d", 0, 0.25, 0.25], ["Al", "32f", 0.1184, 0.1184, 0.1184], ["Al", "32f", 0.3354, 0.3354, 0.3354]], "relaxed_in": "r²SCAN", "starting_structure": "a guess, made by putting other elements into a known structure and scaling its cell"}, "ground_state": {"method": "r²SCAN", "program": "dft", "energy_above_hull_meV_per_atom": 46, "magnetic_order": "ferrimagnetic", "kind_of_order_is_decided_in_this_method": false}, "notes_on_the_results": {"notes": ["The mean plasma frequency is 1.56 eV for the majority spin and 1.33 eV for the minority spin, which add in squares. In these sums the two spins have 0.24 and 0.21 states per eV and atom, with root-mean-square velocities of 2.42 and 2.21 × 10⁵ m/s. With one relaxation time, the current's spin polarisation is 16%, in favour of the majority spin.", "The remaining notes are on the crystal's structure and ground state.", "The magnetic order is undecided, since the lowest states are too close to rank with confidence.", "A non-collinear magnetic order, of which none was calculated, is likely to be lower.", "In its magnetic order, a distortion strains the crystal by up to 0.5% and shifts atoms by up to 0.03 Å, which is averaged out in the structure that is given."]}, "run_times": {"this_property": ["r²SCAN single point with band energies, 11 runs (29 atoms, 6×6×6 k-mesh, spin-polarised): from 30 s (bands at 59 k-points) to 3.0 min (bands at 320 k-points) on 16 vCPUs, summing to 17 min.", "BoltzTraP2, band interpolation and Boltzmann transport, 5 runs (29 atoms): from 4 s (26 bands, 27 irreducible k-points) to 17 s (26 bands, 726 irreducible k-points) on 4 vCPUs (AMD EPYC), summing to 36 s.", "Together these used 4.5 vCPU-hours."]}}